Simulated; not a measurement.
{"material": "amorphous Mg₀.₈Si₀.₂O₀.₈₇N₀.₂₂ on 4H-SiC", "family": "amorphous insulators on GaN and silicon carbide", "design": {"channel": "4H-SiC", "host": "Mg", "guest": "Si", "share": 0.2, "nitrogen": 0.2}, "what": "one cell of amorphous Mg₀.₈Si₀.₂O₀.₈₇N₀.₂₂", "formula": "Mg51N14O56Si13", "method": "Quenched from the melt with the learned potential PET-MAD, which also gave the vibrations, and relaxed with its cell in r²SCAN (our DFT code). The gap with vibrations is from one snapshot, so its difference from the gap at rest is noisy. A gap is at Γ. It passes over one filled level for every 20 anions, and up to as many empty ones that are spread over fewer than ten atoms. The optical permittivity is from r²SCAN in VASP.", "check_against_measurements": {"summary": "Barriers for holes were compared with 18 photoemission values from three groups, mostly of simple oxides on GaN. A change of insulator within one group's values was 0.63 eV off, against 1.03 eV for predicting no change, but among the metal oxides alone it was hardly better than predicting no change. Barriers for electrons failed the same check (1.6 eV off, no better than no change), and oxynitrides, the interface's own dipole and the other properties are unchecked.", "properties": {"barrier for holes": {"bar": "missed, with an error in a change of 0.63 eV, where 0.5 was allowed and predicting no change gives 1.03", "least_change_taken_as_resolved": "0.65 eV"}}, "failed": {"barrier for electrons": "an error in a change of 1.63 eV, against a bar of 0.50 and 1.60 for predicting no change"}}, "known_limit": "Against 12 measured cases on GaN and SiC, ten of this method's conduction edges were within about 0.8 eV, as often high as low. MgO's was about 3 eV too low, and that of an oxide of Al and Ti 1.5 eV too high. So a change in the barrier for electrons between insulators was no better than predicting none.", "caveats": ["By our own rule, a cell is partly crystallised if its cations' strongest Bragg peak is over half a perfect crystal's. Glassy ones have 0.15 to 0.4 of it, and some lie between.", "The hybrid's gaps of these glasses can miss those of real films by about 2 eV either way. Silica's is 9.9 eV against a measured 8.9 (Afanas'ev and Stesmans, 2000), and MgO's barriers on GaN are 2.3 eV for holes and 0.1 for electrons, against a measured 1.2 and 2.8 (Supardan and colleagues, 2019)."], "quench_ps": 14.1, "partly_crystallised": false, "density_g_cm3": 2.762, "optical_permittivity_zz": 3.037, "gap_ev": {"r2scan": 2.699, "hse06": 3.485, "dielectric_dependent_pbe0": 4.844, "dielectric_dependent_pbe0_with_vibrations": 4.59}, "cations": {"Mg": {"anions_around": 4.294, "median_bond_angstrom": 2.036}, "Si": {"anions_around": 4.0, "median_bond_angstrom": 1.66}}, "largest_force_left_ev_angstrom": 0.049, "structure_from_learned_potential": {"lattice_angstrom": [[11.741, 0.0, 0.0], [0.0, 11.741, 0.0], [0.0, 0.0, 11.741]], "sites_fractional": [["Mg", 0.874, 0.5995, 0.7], ["O", 0.8932, 0.9039, 0.6073], ["Si", 0.9536, 0.925, 0.7302], ["Mg", 0.8176, 0.2132, 0.1267], ["Mg", 0.58, 0.3087, 0.4542], ["O", 0.5675, 0.4529, 0.5405], ["O", 0.3019, 0.9338, 0.1214], ["N", 0.1473, 0.2984, 0.9821], ["O", 0.5641, 0.8798, 0.2264], ["N", 0.7606, 0.2989, 0.2627], ["Mg", 0.3681, 0.9462, 0.484], ["O", 0.3987, 0.7194, 0.0957], ["Mg", 0.574, 0.8817, 0.8561], ["Mg", 0.3958, 0.7139, 0.7254], ["Mg", 0.0018, 0.1881, 0.7521], ["O", 0.7586, 0.5028, 0.3669], ["Mg", 0.3111, 0.4179, 0.4798], ["Mg", 0.6597, 0.4687, 0.2318], ["Mg", 0.4289, 0.9891, 0.2223], ["O", 0.9563, 0.4366, 0.9202], ["Mg", 0.6385, 0.6337, 0.7921], ["Mg", 0.1706, 0.0707, 0.6396], ["O", 0.333, 0.0533, 0.3518], ["O", 0.239, 0.7414, 0.6446], ["Si", 0.5851, 0.0891, 0.5182], ["Mg", 0.8905, 0.9003, 0.4272], ["N", 0.0204, 0.9836, 0.0256], ["Mg", 0.1766, 0.5431, 0.3305], ["Si", 0.8494, 0.3233, 0.6167], ["N", 0.3201, 0.3552, 0.877], ["Mg", 0.7663, 0.66, 0.4403], ["O", 0.047, 0.8337, 0.4243], ["O", 0.2367, 0.5277, 0.0203], ["N", 0.6068, 0.1398, 0.3872], ["N", 0.8166, 0.6163, 0.873], ["Mg", 0.6095, 0.1171, 0.9695], ["O", 0.1956, 0.7947, 0.911], ["Mg", 0.0419, 0.8243, 0.9559], ["O", 0.1453, 0.1911, 0.2952], ["O", 0.7632, 0.3193, 0.5012], ["O", 0.9091, 0.0513, 0.7648], ["Mg", 0.1613, 0.5962, 0.6243], ["O", 0.1661, 0.4929, 0.7547], ["O", 0.6974, 0.4077, 0.0056], ["O", 0.9636, 0.2971, 0.1078], ["O", 0.705, 0.0547, 0.595], ["O", 0.3279, 0.033, 0.637], ["O", 0.9099, 0.4479, 0.6291], ["Si", 0.9212, 0.5702, 0.9621], ["Mg", 0.5698, 0.7548, 0.1057], ["Mg", 0.8315, 0.6736, 0.2108], ["N", 0.8948, 0.5614, 0.1033], ["N", 0.296, 0.1133, 0.922], ["Mg", 0.8672, 0.0813, 0.5823], ["Mg", 0.6491, 0.1525, 0.7218], ["Mg", 0.2907, 0.7899, 0.2179], ["O", 0.0918, 0.9295, 0.6978], ["Mg", 0.4033, 0.1944, 0.0342], ["Mg", 0.1435, 0.2955, 0.1739], ["Mg", 0.1124, 0.361, 0.64], ["O", 0.6826, 0.806, 0.7546], ["Si", 0.5655, 0.3953, 0.9567], ["O", 0.348, 0.5805, 0.8233], ["Si", 0.2323, 0.229, 0.8645], ["O", 0.5859, 0.6714, 0.9478], ["N", 0.1684, 0.2178, 0.736], ["O", 0.3021, 0.2543, 0.4518], ["Mg", 0.8983, 0.0693, 0.9376], ["Mg", 0.9434, 0.4321, 0.2098], ["O", 0.571, 0.0518, 0.8264], ["O", 0.7631, 0.1655, 0.9772], ["O", 0.0057, 0.6537, 0.6075], ["Mg", 0.1872, 0.6259, 0.8825], ["Mg", 0.2395, 0.8631, 0.7658], ["O", 0.9456, 0.3791, 0.3802], ["Mg", 0.3568, 0.2125, 0.6095], ["Mg", 0.707, 0.8783, 0.6069], ["N", 0.1403, 0.6977, 0.2497], ["O", 0.5761, 0.6607, 0.4443], ["O", 0.5255, 0.1049, 0.1249], ["O", 0.5223, 0.6335, 0.6651], ["O", 0.8991, 0.0678, 0.4182], ["O", 0.6712, 0.6329, 0.1759], ["Si", 0.2594, 0.3934, 0.0033], ["Mg", 0.0831, 0.7992, 0.5788], ["O", 0.1476, 0.4831, 0.4976], ["Mg", 0.3421, 0.836, 0.9854], ["O", 0.1478, 0.0947, 0.482], ["Mg", 0.7098, 0.5774, 0.0185], ["Mg", 0.0155, 0.1917, 0.4266], ["N", 0.531, 0.2028, 0.6014], ["Mg", 0.4076, 0.4383, 0.2075], ["Mg", 0.6661, 0.9742, 0.1431], ["Si", 0.0254, 0.7472, 0.318], ["O", 0.4871, 0.4658, 0.05], ["Mg", 0.0999, 0.5914, 0.1151], ["O", 0.9469, 0.2307, 0.8952], ["O", 0.7307, 0.6082, 0.5991], ["Mg", 0.4067, 0.0298, 0.7928], ["Mg", 0.5799, 0.2204, 0.2416], ["O", 0.801, 0.0563, 0.1912], ["Mg", 0.9792, 0.5235, 0.4864], ["Mg", 0.7777, 0.7921, 0.8893], ["Mg", 0.1888, 0.019, 0.0303], ["O", 0.9343, 0.643, 0.3635], ["O", 0.5324, 0.3717, 0.2882], ["O", 0.384, 0.8123, 0.3695], ["Si", 0.8062, 0.3721, 0.3765], ["Mg", 0.9379, 0.9661, 0.169], ["Si", 0.2384, 0.1465, 0.3894], ["O", 0.5339, 0.9552, 0.5136], ["Mg", 0.7887, 0.3145, 0.8909], ["O", 0.7661, 0.2859, 0.725], ["O", 0.6789, 0.8878, 0.0002], ["O", 0.1095, 0.4521, 0.2112], ["O", 0.9239, 0.8196, 0.2453], ["N", 0.4059, 0.8573, 0.8242], ["Mg", 0.7686, 0.1256, 0.3399], ["O", 0.3139, 0.3275, 0.1176], ["O", 0.5327, 0.2625, 0.9558], ["N", 0.9598, 0.2329, 0.5948], ["Mg", 0.5789, 0.8409, 0.3878], ["O", 0.7415, 0.8259, 0.444], ["O", 0.5703, 0.447, 0.8274], ["Mg", 0.5196, 0.3767, 0.682], ["Si", 0.3049, 0.4541, 0.7689], ["Mg", 0.4323, 0.6055, 0.976], ["O", 0.3407, 0.5196, 0.3448], ["O", 0.9289, 0.8386, 0.8316], ["Mg", 0.4221, 0.6552, 0.386], ["Si", 0.0074, 0.3205, 0.9777], ["N", 0.3485, 0.3973, 0.647], ["O", 0.0397, 0.6468, 0.9586], ["Si", 0.597, 0.5851, 0.5613]]}, "structure_after_r2scan": {"lattice_angstrom": [[12.058, 0.257, -0.275], [0.257, 11.708, -0.272], [-0.275, -0.272, 11.5]], "sites_fractional": [["Mg", 0.8786, 0.6041, 0.7016], ["O", 0.8879, 0.9023, 0.6015], ["Si", 0.9566, 0.9257, 0.7245], ["Mg", 0.8139, 0.225, 0.1154], ["Mg", 0.5882, 0.3092, 0.4479], ["O", 0.5727, 0.4472, 0.552], ["O", 0.2994, 0.932, 0.1298], ["N", 0.1426, 0.3088, 0.9839], ["O", 0.5645, 0.8686, 0.2253], ["N", 0.7545, 0.2957, 0.2591], ["Mg", 0.3797, 0.9448, 0.4895], ["O", 0.3959, 0.7166, 0.094], ["Mg", 0.5669, 0.8984, 0.8478], ["Mg", 0.3911, 0.7052, 0.7333], ["Mg", 0.0027, 0.1797, 0.7563], ["O", 0.7851, 0.5068, 0.3606], ["Mg", 0.2979, 0.4133, 0.4767], ["Mg", 0.6636, 0.4609, 0.2206], ["Mg", 0.4318, 0.9837, 0.2239], ["O", 0.9536, 0.4461, 0.915], ["Mg", 0.6523, 0.6635, 0.7974], ["Mg", 0.1673, 0.0789, 0.6168], ["O", 0.3408, 0.0421, 0.3589], ["O", 0.2373, 0.7318, 0.6429], ["Si", 0.5898, 0.0915, 0.5093], ["Mg", 0.8842, 0.8904, 0.4229], ["N", 0.0181, 0.9892, 0.036], ["Mg", 0.175, 0.5555, 0.334], ["Si", 0.8514, 0.3261, 0.6158], ["N", 0.3162, 0.3467, 0.8799], ["Mg", 0.7382, 0.6495, 0.4431], ["O", 0.046, 0.8352, 0.4274], ["O", 0.2353, 0.5302, 0.0235], ["N", 0.6105, 0.1354, 0.3759], ["N", 0.815, 0.6326, 0.8725], ["Mg", 0.6227, 0.101, 0.9771], ["O", 0.1965, 0.7889, 0.9069], ["Mg", 0.0501, 0.8312, 0.9589], ["O", 0.1834, 0.1544, 0.2321], ["O", 0.7695, 0.3281, 0.4939], ["O", 0.9091, 0.0517, 0.7647], ["Mg", 0.1599, 0.5892, 0.6268], ["O", 0.1659, 0.4874, 0.7553], ["O", 0.7004, 0.4151, 0.0281], ["O", 0.9577, 0.3115, 0.1077], ["O", 0.7047, 0.0595, 0.5987], ["O", 0.3246, 0.0437, 0.6258], ["O", 0.9204, 0.4461, 0.6293], ["Si", 0.9217, 0.5827, 0.9611], ["Mg", 0.5575, 0.7341, 0.12], ["Mg", 0.8338, 0.6747, 0.2254], ["N", 0.8972, 0.5744, 0.1022], ["N", 0.2852, 0.1108, 0.9304], ["Mg", 0.8592, 0.0816, 0.581], ["Mg", 0.639, 0.1608, 0.7296], ["Mg", 0.2943, 0.7901, 0.2193], ["O", 0.0895, 0.9333, 0.6893], ["Mg", 0.4051, 0.1821, 0.0384], ["Mg", 0.1547, 0.3016, 0.1724], ["Mg", 0.0862, 0.3604, 0.6545], ["O", 0.6816, 0.8221, 0.7517], ["Si", 0.5723, 0.3786, 0.985], ["O", 0.3468, 0.5702, 0.8243], ["Si", 0.2244, 0.2265, 0.868], ["O", 0.5852, 0.6658, 0.9525], ["N", 0.1586, 0.2171, 0.7358], ["O", 0.2956, 0.2548, 0.4239], ["Mg", 0.8999, 0.0787, 0.9382], ["Mg", 0.9534, 0.4514, 0.2158], ["O", 0.5491, 0.0699, 0.8271], ["O", 0.7596, 0.1752, 0.9564], ["O", 0.0052, 0.6527, 0.6108], ["Mg", 0.1858, 0.6221, 0.8862], ["Mg", 0.2336, 0.8613, 0.7675], ["O", 0.9515, 0.361, 0.3754], ["Mg", 0.3635, 0.2098, 0.5869], ["Mg", 0.707, 0.8858, 0.6019], ["N", 0.1486, 0.7089, 0.2445], ["O", 0.5706, 0.651, 0.4577], ["O", 0.5193, 0.0783, 0.1249], ["O", 0.527, 0.6291, 0.684], ["O", 0.8919, 0.061, 0.4117], ["O", 0.6767, 0.6315, 0.1888], ["Si", 0.2576, 0.3944, 0.0063], ["Mg", 0.0838, 0.791, 0.5786], ["O", 0.1448, 0.4856, 0.4911], ["Mg", 0.3376, 0.8422, 0.9867], ["O", 0.1429, 0.1121, 0.4505], ["Mg", 0.7199, 0.5843, 0.0232], ["Mg", 0.9977, 0.1895, 0.4302], ["N", 0.5317, 0.2054, 0.5906], ["Mg", 0.4103, 0.441, 0.2139], ["Mg", 0.6564, 0.9665, 0.1485], ["Si", 0.0336, 0.7507, 0.312], ["O", 0.4896, 0.4695, 0.0554], ["Mg", 0.1024, 0.5944, 0.1132], ["O", 0.9448, 0.2363, 0.8957], ["O", 0.7287, 0.6051, 0.609], ["Mg", 0.39, 0.0356, 0.7948], ["Mg", 0.5779, 0.2206, 0.2227], ["O", 0.7891, 0.0606, 0.1737], ["Mg", 0.9812, 0.5249, 0.4804], ["Mg", 0.7881, 0.8198, 0.8864], ["Mg", 0.1806, 0.0405, 0.0753], ["O", 0.9673, 0.6328, 0.3474], ["O", 0.5405, 0.3775, 0.2901], ["O", 0.3939, 0.8062, 0.3756], ["Si", 0.8144, 0.3685, 0.3691], ["Mg", 0.9277, 0.9683, 0.171], ["Si", 0.2418, 0.1393, 0.3626], ["O", 0.5432, 0.9567, 0.5096], ["Mg", 0.7761, 0.3246, 0.8842], ["O", 0.7676, 0.2982, 0.7164], ["O", 0.6829, 0.9211, 0.9839], ["O", 0.1133, 0.4574, 0.212], ["O", 0.9206, 0.821, 0.2483], ["N", 0.4009, 0.861, 0.8223], ["Mg", 0.7656, 0.1287, 0.3287], ["O", 0.3173, 0.3323, 0.1212], ["O", 0.5505, 0.2571, 0.0394], ["N", 0.9546, 0.2258, 0.5973], ["Mg", 0.5736, 0.8317, 0.3863], ["O", 0.7389, 0.813, 0.4372], ["O", 0.5804, 0.3662, 0.8442], ["Mg", 0.517, 0.3673, 0.6814], ["Si", 0.3022, 0.4423, 0.7694], ["Mg", 0.4354, 0.6016, 0.973], ["O", 0.3362, 0.52, 0.353], ["O", 0.938, 0.8395, 0.8244], ["Mg", 0.4152, 0.6501, 0.4073], ["Si", 0.0035, 0.3309, 0.9788], ["N", 0.3496, 0.3895, 0.6443], ["O", 0.0384, 0.6521, 0.9569], ["Si", 0.5976, 0.5783, 0.5769]]}, "run_times": ["r²SCAN and HSE06 on the channel's crystal in our DFT code (8 atoms): 8 s on 16 vCPUs (Intel Xeon).", "melt, quench and vibrations of the glass with PET-MAD, 6 runs (134 atoms): 1,095 to 1,670 s each on 4 vCPUs (Intel Xeon).", "r²SCAN relaxation of the glass in our DFT code, 6 runs (134 atoms): 159 to 777 s each on 16 vCPUs (AMD EPYC, Intel Xeon).", "levels of the glass in our DFT code, once with HSE06 and twice with dielectric-dependent PBE0, 6 runs (134 atoms): 255 to 763 s each on 16 vCPUs (AMD EPYC, Intel Xeon).", "melt and quench of the insulator on the channel with PET-MAD, 10 runs (304 atoms): 1,289 to 2,109 s each on 16 vCPUs (AMD EPYC).", "r²SCAN relaxation of the stack in our DFT code, 10 runs (400 atoms): 158 to 415 s each on 16 vCPUs (AMD EPYC, Intel Xeon)."]}